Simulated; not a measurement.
{"formula": "AgBi3", "space_group": "Imm2", "property": "plasma frequency and Fermi velocity", "method": {"name": "r²SCAN+rVV10", "program": "The DFT code and BoltzTraP2 26.3.1", "known_error": "In our tests on 28 metals, its plasma frequencies missed the measured ones by 13% in the median and were mostly too high, most of all in the magnets Fe and FeSn, at 1.7 and 2.6 times the measured."}, "notes": ["BoltzTraP2 interpolated the bands from 290 irreducible k-points. The sums over the Fermi surface are at 300 K, without spin–orbit coupling. The plasma frequency is Drude's, unscreened. All electrons are taken to have one mean free path λ, which isn't calculated. Correlations that make electrons heavier are left out."], "values": {"plasma_frequency_eV": 5.93, "rms_fermi_velocity_1e5_m_per_s": 9.45, "resistivity_times_mean_free_path_1e-16_ohm_m2": 14.1, "lowest_plasma_frequency_eV": 4.88, "highest_plasma_frequency_eV": 7.05, "resistivity_times_mean_free_path_along_best_axis_1e-16_ohm_m2": 10.3, "resistivity_times_mean_free_path_along_worst_axis_1e-16_ohm_m2": 19.7}, "structure": {"cell": {"a": 3.358, "b": 12.575, "c": 5.449}, "sites": [["Ag", "2a", 0, 0, 0], ["Bi", "2b", 0, 0.5, 0.0337], ["Bi", "4d", 0, 0.3113, 0.6383]], "relaxed_in": "r²SCAN+rVV10", "starting_structure": "a calculated one from the Alexandria database"}, "ground_state": {"method": "r²SCAN+rVV10", "program": "dft", "energy_above_hull_meV_per_atom": 164, "magnetic_order": "none"}, "notes_on_the_results": {"notes": ["The plasma frequency is 7.05 eV along a, 5.67 along c and 4.88 along b, with a root mean square of 5.93. On their own k-mesh, these sums have 0.43 states per eV and atom at the Fermi level.", "The resistivity times λ is 10.3 × 10⁻¹⁶ Ω m² along a, 15.4 along c and 19.7 along b, with a harmonic mean of 14.1.", "The remaining notes are on the crystal's structure and ground state.", "Spin–orbit coupling takes the ground state's density of states at the Fermi level from 0.43 to 0.52 per eV per atom."]}, "run_times": {"this_property": ["r²SCAN+rVV10 single point with band energies (4 atoms, 432 k-points, bands at 142 k-points): 22 s on 4 vCPUs (AMD EPYC).", "r²SCAN+rVV10 single point with band energies, 2 runs (4 atoms, 432 k-points): 10 s (bands at 320 k-points) and 21 s (bands at 290 k-points) on 16 vCPUs (AMD EPYC).", "BoltzTraP2, band interpolation and Boltzmann transport, 2 runs (4 atoms, 5 bands): 13 s (142 irreducible k-points) and 14 s (290 irreducible k-points) on 4 vCPUs (AMD EPYC).", "Together these used 12 vCPU-minutes."]}}